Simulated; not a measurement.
{"formula": "SnNb3S6", "space_group": "P6_3/mcm", "property": "relaxed structure and formation energy", "method": {"name": "r²SCAN", "program": "dft", "known_error": "On compounds other than oxides and halides in our tests, it missed measured formation enthalpies by 0.06 eV per atom and volumes by 1.6% on average. Its competing phases and elements may have used any of our builds. Put on one zero, their energies agreed within 0.13 meV per atom in nine of ten, but about one magnetic run in fifty ended in another state."}, "notes": ["A learned potential took the relaxation's first steps, and DFT finished it. No distortion of lower symmetry was looked for, except any that an order of spins or orbitals brings, so the crystal may be unstable against one.", "The values with spin–orbit coupling rest on a further run, with no atom moved. All the others leave it out.", "The hull is built from a list of measured and predicted phases of these elements, in the same method. Most of those were relaxed by a learned potential and then loosely by DFT, which in a few left the potential's cell as it was.", "In our tests the cohesive energies of 22 transition metals missed by 0.4 eV per atom on average, and a compound carries its elements' errors in proportion.", "The states at the Fermi level are averaged over about 0.1 eV.", "A label such as Nb1 counts that element's sites, in the structure's order.", "The formation energy is relative to grey Sn, bcc Nb and orthorhombic S₈."], "caution": "Some of these results are doubtful; see the notes after them.", "structure": {"cell": {"a": 5.827, "c": 14.479}, "sites": [["Sn", "2b", 0, 0, 0], ["Nb", "2a", 0, 0, 0.25], ["Nb", "4c", "1/3", "2/3", 0.25], ["S", "12k", 0.3347, 0, 0.1428]], "relaxed_in": "r²SCAN", "before_relaxation": {"source": "a calculated one from the Materials Project", "space_group": "P6_3/mcm", "cell": {"a": 5.848, "c": 14.474}, "sites": [["Sn", "2b", 0, 0, 0], ["Nb", "2a", 0, 0, 0.25], ["Nb", "4c", "1/3", "2/3", 0.25], ["S", "12k", 0.335, 0, 0.1422]]}}, "values": {"formation_energy_eV_per_atom": -1.181, "energy_above_hull_meV_per_atom": 0, "cohesive_energy_eV_per_atom": 5.21, "band_gap_eV": 0.0, "states_at_fermi_level_per_eV_per_atom": 0.29, "unenhanced_sommerfeld_coefficient_mJ_per_K2_per_mol_of_atoms": 0.68, "density_g_per_cm3": 4.6, "volume_Å3_per_atom": 21.29, "magnetic_order": "none", "formation_energy_with_spin_orbit_eV_per_atom": -1.179, "band_gap_with_spin_orbit_eV": 0.0, "states_at_fermi_level_with_spin_orbit_per_eV_per_atom": 0.29, "dimensions_of_bonding": 3, "is_polar": false, "nearest_neighbours_Å": {"Nb–S": 2.48, "Sn–S": 2.84}, "neighbours": {"Sn": "6 S at 2.84 Å", "Nb1": "6 S at 2.49 Å and 6 Nb at 3.36 Å [NbS₆ trigonal prism]", "Nb2": "6 S at 2.48 Å and 6 Nb at 3.36 Å [NbS₆ trigonal prism]", "S": "3 Nb (2 at 2.48 and 1 at 2.49 Å) and 1 Sn at 2.84 Å"}, "shortest_distances_of_other_pairs_Å": {"Sn–Nb": 3.62}, "lowest_mixture_of_other_formulas": [{"formula": "Nb3S5", "space_group": "P1", "share_of_atoms": 0.8, "formation_energy_eV_per_atom": -1.31, "structure_is_from": "the Materials Project"}, {"formula": "SnS", "space_group": "Pnma", "share_of_atoms": 0.2, "formation_energy_eV_per_atom": -0.488, "structure_is_from": "the Materials Project"}], "energy_above_that_mixture_meV_per_atom": -36}, "measured": ["Measured on SnNb3S6 (hexagonal, Sn-intercalated NbS2): density 4.707 g/cm³ (calculated from X-ray cell)."], "notes_on_the_results": {"notes": ["Through its 6 S, Sn shares faces with 2 Nb, and corners with 12 Nb. Through its 6 S, Nb1 shares faces with 2 Sn, and edges with 6 Nb. Through its 6 S, Nb2 shares edges with 6 Nb, and corners with 6 Sn.", "Another structure of this formula, one from the Materials Project in space group P6_322, is level with the crystal, and has nearly the same volume.", "The relaxed crystal is itself among the listed phases, one from the Materials Project, and the Materials Project or the COD lists a sample in its space group.", "No lower state came from starting with parallel spins.", "Its electrons could fill whole bands, but these overlap the next by at least 1.49 eV."]}, "run_times": {"relaxation_and_ground_state": ["r²SCAN single point, 2 runs (20 atoms): 18 s (108 k-points, light settings) and 30 s (32 k-points, spin-polarised) on 4 vCPUs (Intel Xeon).", "r²SCAN single point, 3 runs (20 atoms): from 7 s (108 k-points, spin-polarised, light settings) to 10 s (324 k-points) on 16 vCPUs (AMD EPYC), summing to 26 s.", "r²SCAN relaxation (20 atoms, 147 k-points, 4 steps): 9 s on 16 vCPUs (AMD EPYC).", "r²SCAN single point with band energies (20 atoms, 147 k-points, bands at 72 k-points): 15 s on 16 vCPUs (AMD EPYC).", "r²SCAN single point with density of states (20 atoms, 50 k-points, 400-point k-mesh for the density of states): 10 s on 16 vCPUs (AMD EPYC).", "r²SCAN+SOC single point with density of states (20 atoms, 50 k-points, 400-point k-mesh for the density of states): 27 s on 16 vCPUs (AMD EPYC).", "Together these used 26 vCPU-minutes."]}}